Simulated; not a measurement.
{"what": "The least recoil energy that knocks WO off a surface, as in sputtering and in the ion step of plasma atomic layer etching", "surface": "bare W(110), then modified (added O: 3 in the cell, or 3.5 per nm²)", "kick": "It's given to the group WO, led by its W, with ligands that it shared with its neighbours, along the outward normal. All its atoms get the same velocity, whereas a real collision usually hits one. Of a recoil of the W alone, only 92% would be the motion of the group as a whole, so its threshold could be quite different.", "series": "Other records change the material, its ending, the modifier, its coverage, the kicked atoms or the angle.", "method": "Born–Oppenheimer molecular dynamics in plane-wave PAW DFT, with r²SCAN in VASP, a cutoff of 400 eV and no dipole correction. It has a shifted 2×2 mesh, Gaussian smearing of 0.2 eV, whose free energy it follows, and the PAW files O and W.", "search": "The kicked atoms are given one common velocity, and the rest start still, at 0 K. Velocity Verlet moves them on VASP's forces, with no thermostat and a time step that keeps each move under about 0.1 Å. As bonds stretch, the electrons are solved again from spin-polarised starts, and a lower state is taken. A trial near the threshold then goes back to about where that state became the lower. The energy that it still gains is added to the outward motion of the kicked atoms and their ligands. A trial ends once the leading atom has turned back, or has come clear, with whatever it carries, by 2.5 Å more than the covalent radii's sum and at least 4 Å, or by 0.8 Å less once it's over the whole slab and pulled by under 0.2 eV/Å. One that does neither in 1.6 ps or 700 steps, or that nears the slab's next image, counts as not leaving. One that is clear counts as leaving if it has energy to spare. That is its kinetic energy along the normal, less the binding that remains and the numerical drift of the total energy, of which a hot molecule, or one with atoms that weren't kicked, is charged only its rise's share. The binding comes from the slab and the fragment calculated apart, each neutral and as it stands. Kicks are tried until one that takes it off and one that doesn't lie within 6%. That assumes that a stronger kick never does less, which can fail where the atom runs into others or can take them with it. Where that seemed likely, a weaker kick was tried too.", "limits": "This is one site and one direction, and counts only the first flight. What leaves is taken to be neutral, and the electrons stay in their lowest state that was found. Their total spin is free to change, which a real flight may be too quick for, and would then cost more. There are no vibrations, which would spread the threshold, and no spin–orbit coupling, which would lower it for a heavy open-shell atom. It isn't the ion energy at which sputtering begins, since an ion passes on only part of its energy, and that has to be turned outwards.", "check_against_measurements": "Three thresholds in r²SCAN were checked against electron-beam damage. A threshold's largest part is the energy to free an atom, which was checked by 24 elements' cohesive energies, without zero-point or spin–orbit terms. In r²SCAN those are a mean of 0.36 eV (6%) off, and the differences between elements 0.51 eV (25%), of which 94% have the right sign. The three thresholds meet the marks that were set beforehand, but those differences miss theirs, of 20%, so a comparison between elemental solids is rough. W's own cohesive energy is 8.06 eV, 9.4% under the measured one (Kittel, 2005). Its bonds to other elements weren't checked.", "slab": "W₆₀O₃, over 85 Å². The slab was cut from the bulk crystal, with 5 atomic layers. The lowest 2 are held at the bulk's places. The modified layer is the lowest, in r²SCAN+rVV10 in our DFT code, of those that learned potentials proposed after 7,386 trial structures. A plasma leaves a layer that is less ordered, and often thicker. Its lattice is r²SCAN+rVV10's, from our DFT code. Its free atoms were relaxed in r²SCAN in VASP, to a largest force of 0.02 eV/Å.", "threshold_in_r²SCAN": {"eV": 11.5, "between_eV": [11.15, 11.77], "found": "as the middle of those two kicks, to within 2.7%", "the_W_leaves_just_above_it_as": "W"}, "the_kicked_atoms": {"about": "In r²SCAN, before the kick. Bonds are judged by distance, up to 1.25 times the covalent radii's sum, but none is counted between a compound's cations, and only one for an H on a non-metal. Bader's charges scatter by about 0.1 e between like atoms.", "kicked_mass_Da": 199.8, "depth_of_the_W_under_the_highest_atom_Å": 1.15, "bonds_to_the_rest_Å": {"W–W": [2.65, 2.66, 2.74, 2.75, 2.82, 2.83, 3.13, 3.15, 3.15, 3.17], "O–W": [2.04, 2.1]}, "bonds_within_the_group_Å": {"W–O": [2.06]}, "Bader_charges_e": {"the_kicked_W": 0.29, "the_whole_group": -0.79, "mean_of_the_atoms_that_hold_it": {"W": 0.13}}}, "frozen_removal_energy": {"about": "The energy to take the kicked atoms far away with every atom frozen, theirs and the slab's, as single points on the r²SCAN structure. The slab and the free atoms are each neutral, and each the lowest that a few starting spins led to. The other methods start from r²SCAN's electronic states, and only rVV10 has long-range dispersion. Nothing relaxes, so it's more than a desorption energy.", "eV": {"r²SCAN": 13.06, "r²SCAN+rVV10": 13.54, "PBEsol": 13.99, "RPBE": 11.56}, "the_methods": "agree that it costs energy", "spread_eV": 2.43, "spread_%_of_r²SCAN's": 18.6, "moments_in_r²SCAN_μB": {"free WO": 4, "the slab that is left": 0.6}, "note": "The slab that is left has 0.1 μB in PBEsol and 0.2 μB in RPBE."}, "trials_in_r²SCAN": [{"kick_eV": 10.57, "outcome": "the W turned back", "after_fs": 305, "steps_calculated": 105, "highest_rise_of_the_group's_centre_Å": 3.22, "gained_by_changes_of_spin_state_eV": 0.01, "drift_of_the_total_energy_%_of_the_kick": 0.0}, {"kick_eV": 11.15, "outcome": "the W turned back", "after_fs": 478, "steps_calculated": 163, "highest_rise_of_the_group's_centre_Å": 3.9, "gained_by_changes_of_spin_state_eV": 0.02, "drift_of_the_total_energy_%_of_the_kick": 0.2}, {"kick_eV": 11.77, "outcome": "W leaves", "kicked_atoms_that_the_W_left_behind": ["O"], "after_fs": 417, "steps_calculated": 142, "highest_rise_of_the_group's_centre_Å": 4.77, "kinetic_energy_along_the_normal_eV": 0.24, "binding_that_remains_eV": 0.12, "spare_eV": 0.11, "gained_by_changes_of_spin_state_eV": 0.04, "drift_of_the_total_energy_%_of_the_kick": 0.1}, {"kick_eV": 12.42, "outcome": "W leaves", "kicked_atoms_that_the_W_left_behind": ["O"], "after_fs": 346, "steps_calculated": 120, "highest_rise_of_the_group's_centre_Å": 5.17, "kinetic_energy_along_the_normal_eV": 0.47, "binding_that_remains_eV": 0.12, "spare_eV": 0.33, "gained_by_changes_of_spin_state_eV": 0.02, "drift_of_the_total_energy_%_of_the_kick": 0.1}, {"kick_eV": 13.1, "outcome": "W leaves", "kicked_atoms_that_the_W_left_behind": ["O"], "after_fs": 359, "steps_calculated": 128, "highest_rise_of_the_group's_centre_Å": 5.12, "kinetic_energy_along_the_normal_eV": 0.23, "binding_that_remains_eV": 0.15, "spare_eV": 0.05, "gained_by_changes_of_spin_state_eV": 0.02, "drift_of_the_total_energy_%_of_the_kick": 0.2}, {"kick_eV": 18.59, "outcome": "W leaves", "kicked_atoms_that_the_W_left_behind": ["O"], "after_fs": 153, "steps_calculated": 58, "highest_rise_of_the_group's_centre_Å": 4.86, "kinetic_energy_along_the_normal_eV": 5.99, "binding_that_remains_eV": 0.15, "spare_eV": 5.81, "gained_by_changes_of_spin_state_eV": 0.03, "drift_of_the_total_energy_%_of_the_kick": 0.2}], "the_slowest_flight_that_left": {"about": "In r²SCAN, after the kick of 11.77 eV. The rise, the kinetic energy and the pull are along the normal, for the centre of mass of the kicked atoms with any ligands that hung on them, less any that have broken away. Their moment is that within the PAW spheres, which hold only part of it.", "columns": ["fs", "rise_Å", "kinetic_energy_eV", "the_cell's_potential_energy_eV", "pull_back_eV_per_Å", "moment_μB"], "rows": [[16.03, 0.53, 10.09, 1.47, 4.72, 0.0], [33.18, 1.03, 7.81, 3.33, 4.35, 0.0], [54.18, 1.56, 5.39, 4.99, 5.25, 2.08], [78.18, 2.04, 3.58, 7.07, 0.53, 3.4], [105.16, 2.53, 2.83, 8.2, 3.59, 3.34], [141.16, 3.02, 1.19, 9.74, 3.36, 3.82], [195.16, 3.52, 0.77, 10.27, 2.04, 4.37], [267.15, 4.02, 0.46, 10.6, 1.93, 4.5], [363.15, 4.51, 0.28, 10.44, 0.81, 4.54]], "hardest_pull_eV_per_Å": 5.25, "at_a_rise_of_Å": 1.56, "as_W_comes_clear": {"angle_from_the_normal_deg": 42, "kinetic_energy_of_its_sideways_motion_eV": 0.2, "kinetic_energy_of_the_slab_eV": 0.9, "largest_move_of_an_atom_of_the_slab_Å": 0.43}}, "tests_of_the_method": {"The frozen removal energy in r²SCAN on a shifted 4×4 mesh": {"eV": 13.2, "difference_eV": 0.13, "difference_%": 1.0}}, "structure": {"about": "In Å, with atoms counted from 0.", "cell": [[10.485, 0.0, 0.0], [-3.813, 8.088, 0.0], [0.0, 0.0, 24.1]], "symbols": ["W", "W", "W", "W", "W", "W", "W", "W", "W", "W", "W", "W", "W", "W", "W", "W", "W", "W", "W", "W", "W", "W", "W", "W", "W", "W", "W", "W", "W", "W", "W", "W", "W", "W", "W", "W", "W", "W", "W", "W", "W", "W", "W", "W", "W", "W", "W", "W", "W", "W", "W", "W", "W", "W", "W", "W", "W", "W", "W", "W", "O", "O", "O"], "positions": [[-0.477, 4.718, 2.0], [0.0, 7.414, 2.0], [1.43, 0.674, 2.0], [1.906, 3.37, 2.0], [2.383, 6.066, 2.0], [4.289, 2.022, 2.0], [4.766, 4.718, 2.0], [5.242, 7.414, 2.0], [6.672, 0.674, 2.0], [7.149, 3.37, 2.0], [-2.86, 6.066, 2.0], [-0.953, 2.022, 2.0], [0.953, 5.392, 4.235], [5.242, 0.0, 4.235], [2.86, 1.348, 4.235], [3.336, 4.044, 4.235], [3.813, 6.74, 4.235], [5.719, 2.696, 4.235], [6.196, 5.392, 4.235], [0.0, 0.0, 4.235], [8.102, 1.348, 4.235], [-1.906, 4.044, 4.235], [-1.43, 6.74, 4.235], [0.477, 2.696, 4.235], [2.379, 6.064, 6.475], [6.677, 0.662, 6.458], [4.293, 2.021, 6.474], [4.762, 4.726, 6.463], [5.246, 7.413, 6.474], [7.145, 3.368, 6.475], [-2.855, 6.054, 6.458], [1.426, 0.672, 6.475], [-0.957, 2.03, 6.463], [-0.473, 4.717, 6.474], [-0.004, 7.422, 6.463], [1.911, 3.358, 6.458], [3.811, 6.73, 8.702], [8.099, 1.343, 8.723], [5.722, 2.674, 8.668], [6.209, 5.388, 8.725], [0.003, -0.022, 8.668], [-1.908, 4.034, 8.702], [-1.433, 6.735, 8.723], [2.858, 1.338, 8.702], [0.49, 2.692, 8.725], [0.956, 5.37, 8.668], [5.255, -0.004, 8.725], [3.333, 4.039, 8.723], [5.26, 7.396, 10.927], [-0.901, 1.908, 10.791], [7.146, 3.365, 10.922], [-2.881, 6.139, 10.886], [1.427, 0.669, 10.922], [-0.459, 4.7, 10.927], [0.052, 7.3, 10.791], [4.307, 2.004, 10.927], [1.884, 3.443, 10.886], [2.38, 6.061, 10.922], [6.65, 0.747, 10.886], [4.818, 4.604, 10.791], [7.375, -0.826, 12.076], [-2.156, 4.566, 12.076], [2.609, 1.87, 12.076]], "held_atoms": [0, 1, 2, 3, 4, 5, 6, 7, 8, 9, 10, 11, 12, 13, 14, 15, 16, 17, 18, 19, 20, 21, 22, 23], "kicked_atoms": [48, 60], "direction_of_the_kick": [0, 0, 1], "moves_of_over_0.2_Å_by_the_end_of_the_trial_at_11.77_eV": {"W 48": [-1.3, 0.37, 5.17], "O 60": [-0.4, -0.05, 0.16]}}, "run_times": ["r²SCAN relaxation in VASP (63 atoms): 1,040 s on 32 vCPUs (Intel Xeon).", "single point in VASP (r²SCAN), 8 runs (61 to 63 atoms): 245 to 1,336 s each on 32 vCPUs (AMD EPYC, Intel Xeon).", "single points of a free atom or molecule in VASP, in several spin states (r²SCAN), 2 runs (1 to 2 atoms): 217 to 588 s each on 16 vCPUs (AMD EPYC).", "a leg of a r²SCAN trajectory in VASP, 17 runs (63 atoms): 1,649 to 9,066 s each on 32 vCPUs (AMD EPYC, Intel Xeon).", "single points in VASP (r²SCAN, r²SCAN+rVV10, PBEsol, RPBE), 2 runs (61 to 63 atoms): 271 to 917 s each on 32 vCPUs (AMD EPYC, Intel Xeon).", "single points of a free atom or molecule in VASP, in several spin states (r²SCAN, r²SCAN+rVV10, PBEsol, RPBE) (2 atoms): 279 s on 16 vCPUs (AMD EPYC).", "r²SCAN single point in VASP, with Bader's charges by critic2 (63 atoms): 205 s on 32 vCPUs (AMD EPYC)."]}